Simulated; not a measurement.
{"formula": "CaIn", "space_group": "Pm-3m", "property": "Bader charges", "method": {"name": "r²SCAN, with Bader's analysis of the density", "program": "our DFT code", "known_error": "In our tests on over 100 crystals, our DFT code's and VASP's mean charges of an element differed by 0.01 e in the median, and by about 0.3 e at most, in perchlorates, where our DFT code's match a calculation with all the electrons."}, "notes": ["A Bader charge is not an oxidation state: in a salt it's usually smaller, and in an alloy it also counts how the atoms share the space.", "Our own script averages the atoms' charges, and gives any maximum of the density on a bond between two like atoms of a non-metal or metalloid to those atoms.", "Electrons between the atoms, as in an electride, count as an atom's unless the density has a maximum there.", "The remaining notes are on the crystal's structure and ground state.", "A real form can lie above another if it is made at high pressure or temperature. DFT can also misrank two forms, as r²SCAN puts rutile above anatase, and hcp Co above bcc."], "caution": "The crystal's structure or ground state is in some doubt; see the notes after the results.", "structure": {"cell": {"a": 3.839}, "sites": [["Ca", "1a", 0, 0, 0], ["In", "1b", 0.5, 0.5, 0.5]], "relaxed_in": "r²SCAN", "starting_structure": "a calculated one from the Materials Project"}, "values": {"mean_charges_e": {"Ca": 1.31, "In": -1.31}, "mean_basin_volumes_Å3": {"Ca": 15.6, "In": 41.0}}, "ground_state": {"method": "r²SCAN", "program": "our DFT code", "energy_above_hull_meV_per_atom": 7, "magnetic_order": "none"}, "notes_on_the_results": {"notes": ["The remaining notes are on the crystal's structure and ground state.", "The crystal lies 7 meV per atom above another structure of this formula, one from the Materials Project in space group I4/mmm."]}, "run_times": {"this_property": ["Our DFT code, r²SCAN single point with Bader charges (2 atoms, 3,456 k-points): 5 s on 4 vCPUs (AMD EPYC)."]}}